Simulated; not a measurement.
{"step": "Sc(MeCp)3* + H* → Sc(MeCp)2* + MeCpH*", "abbreviations": {"MeCpH": "1-methylcyclopentadiene, C6H8", "MeCp": "methylcyclopentadienyl, C6H7"}, "face": "ScSi(010)", "about": "Part of a network of reactions for the thermal atomic layer deposition of ScSi on itself. The slab was cut from the crystal at rev-vdW-DF2's lattice (a = 3.975, b = 9.870, c = 3.658 Å), and is 7.6 Å thick, with its lowest 50% of atoms held and Sc and Si outermost. In rev-vdW-DF2 it had the lowest surface energy of 26 endings of 9 low-index faces that aren't polar, each in its smallest cell, at chemical potentials midway between those of the film's equilibria with its two neighbouring solids. In rev-vdW-DF2's tests of this slab with Cl, CO and an adatom, a finer k-mesh than the energies' moved an energy of adsorption by up to 0.01 eV (0.6%), a wider cell (where the site was the same) by 0.007 eV (0.3%), and more held layers by 0.02 eV (1.1%), where the percentages are of those energies' mean size. Its low work function can bring the program's warning of density in the vacuum, but 7.5 Å more vacuum moved the energies of HN(CH₃)₂, CH₃ and Br by at most 0.001 eV (0.1% of their binding).", "method": "Plane-wave PAW DFT in our DFT code. rev-vdW-DF2 made the structures and vibrations, from starts that learned potentials proposed, and r²SCAN+rVV10, optB88-vdW and RPBE are single points on those structures. optB88-vdW is close kin to rev-vdW-DF2, so their agreement shows little, and RPBE has no dispersion, so it binds large fragments too weakly. A star marks what is adsorbed. Each fragment is alone in its cell on a clean face, where a film that grows is crowded and rough. Energies are electronic, with no zero-point energy unless they say so. The slab is Sc44Si44, with its lowest 44 atoms held, in a cell of 1.60 nm² by 30 Å, with a dipole correction. Its k-mesh is 2×2 shifted for structures and 2×2 shifted for energies, which are extrapolated from a Gaussian smearing of 0.2 eV. Each energy had a search for lower electronic states. rev-vdW-DF2's also tested for a magnet, and the other methods have spin only where it found one. Wavenumbers are with the slab held still, so by the reduced mass the stretch of a bond to one of its atoms is too low, by up to about half where that atom is much the lighter. Reactants and products are each at their lowest found, and apart, from runs that aren't among those timed here. For a metal complex that any cycle doses, a whole silane, H2, O2, O3 and N2O, that is only among the forms in which it lands from the gas. Atoms count as bonded within 1.22 times the sum of their covalent radii plus 0.1 Å, and hollows of different stacking aren't told apart.", "search": "The learned potential PET-MAD began 64 scans, and refined the lowest. Another learned potential climbed from 32 copies of the lowest tops. DFT tried 1 of the lowest paths, and a lower one may exist. Moves between sites and conformers are taken to be faster than the step. One calculator jumped between all these structures, which is the likely cause of any warning on its trajectory's energy.", "known_errors": ["Against 15 barriers of small molecules on Ru, Rh, Ir and NiAl, derived from measurements (three are those of functionals that match molecular beams, one of them RPBE), the mean absolute error was 0.41 eV (46% of the mean size) in rev-vdW-DF2, 0.50 (55%) in r²SCAN+rVV10, 0.35 (39%) in optB88-vdW and 0.16 (18%) in RPBE. On average rev-vdW-DF2 put the 7 from the gas 0.56 eV (77%) too low, the 5 splittings on the surface 0.29 eV (31%) too low and the 3 recombinations 0.28 eV (22%) too high. In rev-vdW-DF2, 29 differences between them of over 0.2 eV (0.87 on average) were 58% off, and 86% had the right sign. So rev-vdW-DF2 missed our pass mark (0.2 eV and 25%, with differences under 50% off and 85% right in sign). RPBE met it. Trends between faces are barely tested. No measured case had a halogen, a precursor or a large ligand, or was on Mo or a silicide.", "In all 26 whole reactions that were checked against tabulated enthalpies (of metal halides, carbonyls and RuO₄), all four methods put the way from the gaseous precursor to the film too far uphill, by a mean 1.6 to 1.9 eV a molecule (47% to 57% of the mean size). Their spread doesn't show this error, and how it's shared among the steps is unknown.", "A random 162 steps were searched again on PET-MAD alone, about three times as hard and from another seed. In rev-vdW-DF2 its top was over 0.1 eV lower (about 14% of a typical barrier) in 24, and that much higher in 11. Only 10 of the lower ones were converged saddles that lead to the products, and those were at most 0.5 eV lower.", "As a test of the program alone, VASP made r²SCAN+rVV10 single points on the same structures for 1099 steps of smaller fragments without spin. Its barriers differed from our DFT code's by a mean 0.004 eV (0.6% of their mean size), and by at most 0.03."], "outcome": "The top is a saddle that was converged on DFT's forces, with a negative curvature along its mode. DFT relaxations from its two sides gave the structures before and after it. Those could stop at 0.05 eV/Å, so either may be a shelf and no true minimum. It's the highest point of a path of several stages, not all of which DFT followed.", "top_above_the_reactants_eV": {"r²SCAN+rVV10": 1.24, "optB88-vdW": 1.18, "RPBE": 1.15}, "reaction_energy_eV": {"rev-vdW-DF2": -0.42, "r²SCAN+rVV10": -0.29, "optB88-vdW": -0.3, "RPBE": -0.03, "range": "0.39 eV, 150% of their mean size (0.13 eV without RPBE)", "signs": "too near zero to tell"}, "rates": {"about": "By transition-state theory, at kT/h over the highest in free energy of the top and the two sides, with no tunnelling, diffusion or count of equivalent paths. Where two fragments meet, a constant is per site, and is to be multiplied by both coverages. The adsorbate's atoms vibrate harmonically on a rigid slab, with imaginary modes and those under 50 cm⁻¹ raised to that, which understates the entropy of what is loosely bound.", "°C": [200, 300, 400], "forward": {"rev-vdW-DF2_zero_point_change_to_the_top_eV": -0.03, "rev-vdW-DF2_prefactor_over_the_top_at_300_°C_per_s": "8.3e+12", "log10_rate_constant_per_s": {"rev-vdW-DF2": [1.4, 3.4, 4.9], "r²SCAN+rVV10": [-0.1, 2.2, 3.9], "optB88-vdW": [0.6, 2.8, 4.3], "RPBE": [1.0, 3.1, 4.6], "range": [1.5, 1.2, 1.0], "range_without_RPBE": [1.5, 1.2, 1.0]}}, "backward": {"rev-vdW-DF2_zero_point_change_to_the_top_eV": -0.03, "rev-vdW-DF2_prefactor_over_the_top_at_300_°C_per_s": "9.2e+12", "log10_rate_constant_per_s": {"rev-vdW-DF2": [-3.1, -0.2, 1.8], "r²SCAN+rVV10": [-3.1, -0.3, 1.7], "optB88-vdW": [-2.5, 0.2, 2.1], "RPBE": [0.6, 2.8, 4.4], "range": [3.7, 3.1, 2.7], "range_without_RPBE": [0.6, 0.5, 0.4]}}}, "in_rev-vdW-DF2": {"apart": {"Sc(MeCp)3*": "C to 1 Sc (×6); H to 1 Sc", "H*": "H to 2 Sc", "Sc(MeCp)2*": "Sc to 4 Sc and 1 Si; C to 1 Sc (×4); H to 1 Sc (×4)", "MeCpH*": "C to 1 Sc (×4); C to 2 Sc"}, "along_the_path": {"before": {"eV_against_the_top_on_the_structures_mesh": -0.55, "parting_Sc1–C37_Å": 2.54, "forming_C39–H41_Å": 2.46, "bonded": "C to 1 Sc (×6); H to 1 Sc; H to 2 Sc"}, "top": {"eV_against_the_top_on_the_structures_mesh": 0.0, "parting_Sc1–C37_Å": 2.37, "forming_C39–H41_Å": 1.53, "bonded": "C to 1 Sc (×6); H to 1 Sc; H to 2 Sc"}, "after": {"eV_against_the_top_on_the_structures_mesh": -0.45, "parting_Sc1–C37_Å": 2.32, "bonded": "C to 1 Sc (×4); H to 1 Sc"}}, "at_the_top": {"bonds_to_the_slab_Å": {"C13–Sc(s)": [2.77], "H14–Sc(s)": [2.15], "C32–Sc(s)": [2.57], "C33–Sc(s)": [2.61], "C35–Sc(s)": [2.56], "C37–Sc(s)": [2.52], "C39–Sc(s)": [2.48], "H41–Sc(s)": [2.05, 2.19]}, "own_bonds_Å": {"Sc1–C6": 2.53, "C2–C6": 1.5, "Sc1–C7": 2.53, "C6–C7": 1.42, "Sc1–C9": 2.5, "C7–C9": 1.42, "Sc1–C11": 2.46, "C9–C11": 1.41, "Sc1–C13": 2.48, "C6–C13": 1.43, "C11–C13": 1.43, "Sc1–C19": 2.48, "C15–C19": 1.5, "Sc1–C20": 2.48, "C19–C20": 1.42, "Sc1–C22": 2.46, "C20–C22": 1.42, "Sc1–C24": 2.44, "C22–C24": 1.42, "Sc1–C26": 2.43, "C19–C26": 1.42, "C24–C26": 1.42, "C28–C32": 1.5, "C32–C33": 1.41, "Sc1–C35": 2.44, "C33–C35": 1.42, "Sc1–C37": 2.37, "C35–C37": 1.48, "C32–C39": 1.46, "C37–C39": 1.47}, "bader_charge_e": -1.02, "bader_charges_e": {"Sc1": 1.63, "C2": -0.02, "C6": -0.12, "C7": -0.14, "C9": -0.14, "C11": -0.16, "C13": -0.24, "C15": 0.04, "C19": -0.13, "C20": -0.14, "C22": -0.16, "C24": -0.16, "C26": -0.18, "C28": 0.0, "C32": -0.12, "C33": -0.12, "C35": -0.33, "C37": -0.35, "C39": -0.08}, "work_function_eV": {"clean": 2.94, "with_it": 2.66}, "d_band_centre_of_the_bonded_atoms_when_clean_eV": 1.38, "largest_move_of_a_slab_atom_Å": 0.48, "wavenumbers_cm-1": "852i 40 44 51 56 72 77 85 88 105 111 137 150 151 162 175 181 214 239 248 277 291 300 313 322 327 331 346 364 372 408 502 557 584 595 600 605 611 614 622 624 632 745 751 758 763 778 801 811 814 828 841 845 856 873 900 923 929 944 951 956 962 994 1015 1019 1023 1028 1040 1041 1051 1054 1057 1070 1096 1184 1218 1222 1226 1231 1258 1271 1286 1311 1326 1334 1345 1349 1360 1364 1378 1381 1394 1396 1415 1428 1433 1448 1451 1463 1465 1479 1493 2747 2818 2829 2877 2899 2923 2930 2974 2996 3016 3021 3023 3041 3086 3111 3116 3120 3121 3135 3140 3143", "structure_Å": "Sc1 0.00 0.00 4.53; C2 1.09 3.02 2.91; H3 1.72 3.43 3.72; H4 0.76 3.91 2.32; H5 1.76 2.38 2.29; C6 -0.10 2.28 3.43; C7 -0.72 2.42 4.69; H8 -0.37 3.06 5.50; C9 -1.89 1.62 4.71; H10 -2.59 1.54 5.54; C11 -2.00 0.96 3.47; H12 -2.78 0.26 3.17; C13 -0.90 1.37 2.67; H14 -0.47 0.88 1.78; C15 3.28 -0.42 5.73; H16 3.92 -0.55 6.62; H17 3.48 0.59 5.34; H18 3.61 -1.15 4.97; C19 1.83 -0.62 6.07; C20 1.07 -1.80 5.85; H21 1.42 -2.69 5.33; C22 -0.23 -1.60 6.38; H23 -1.05 -2.32 6.35; C24 -0.29 -0.30 6.93; H25 -1.14 0.16 7.42; C26 0.99 0.31 6.73; H27 1.27 1.31 7.05; C28 2.08 -4.61 2.89; H29 2.17 -4.89 3.95; H30 3.12 -4.59 2.50; H31 1.52 -5.43 2.39; C32 1.42 -3.28 2.68; C33 2.09 -2.04 2.62; H34 3.18 -1.95 2.59; C35 1.17 -0.97 2.62; H36 1.40 0.03 2.24; C37 -0.18 -1.56 2.75; H38 -1.07 -1.12 2.30; C39 -0.02 -3.02 2.72; H40 -0.69 -3.68 3.27; H41 -0.69 -3.45 1.42; Sc(s) -1.68 1.15 0.02; Sc(s) 0.64 -2.23 0.46; Sc(s) -2.19 -4.23 0.04"}}, "notes": ["Sc(MeCp)3* is taken as it lands from the gas, with no full bond from its Sc to the slab. A form with one may be much lower, and may be the one in which it lands on another face.", "Whatever has over nine atoms other than H is in a wider cell than the rest. Each energy is taken against its own cell's clean slab."], "run_times": ["a search for a fragment's poses with the learned potential PET-MAD (128 atoms): 2,081 s on 16 vCPUs (AMD EPYC).", "a search for a step's saddles with the learned potential PET-MAD (129 atoms): 5,626 s on 16 vCPUs (AMD EPYC).", "rev-vdW-DF2 search for a saddle and its ends in our DFT code, with the learned potential PET-MAD choosing the steps (129 atoms): 1,752 s on 16 vCPUs (AMD EPYC).", "rev-vdW-DF2 relaxation of a slab in our DFT code (88 atoms): 95 s on 16 vCPUs (Intel Xeon).", "rev-vdW-DF2 single point on a slab in our DFT code, with a search for lower electronic states, 3 runs (88 to 129 atoms): 86 to 307 s each on 16 vCPUs (AMD EPYC, Intel Xeon).", "r²SCAN+rVV10 single point on a slab in our DFT code, with a search for lower electronic states, 2 runs (88 to 129 atoms): 157 to 160 s each on 16 vCPUs (AMD EPYC).", "optB88-vdW single point on a slab in our DFT code, with a search for lower electronic states, 2 runs (88 to 129 atoms): 41 to 112 s each on 16 vCPUs (AMD EPYC, Intel Xeon).", "RPBE single point on a slab in our DFT code, with a search for lower electronic states, 2 runs (88 to 129 atoms): 41 to 87 s each on 16 vCPUs (AMD EPYC, Intel Xeon).", "searches for saddles and their ends with a learned potential, and not DFT (129 atoms): 22 s on one shared H100.", "rev-vdW-DF2 force constants of an adsorbate by finite differences in our DFT code, 7 runs (129 atoms): 1,504 to 3,751 s each on 16 vCPUs (AMD EPYC, Intel Xeon)."]}